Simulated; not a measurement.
{"material": "amorphous Al₀.₆Si₀.₄O₁.₇ on monolayer MoTe₂", "family": "amorphous insulators on monolayer channels", "design": {"channel": "MoTe2", "host": "Al", "guest": "Si", "share": 0.4, "nitrogen": 0}, "what": "one periodic stack of amorphous Al₀.₆Si₀.₄O₁.₇ and monolayer MoTe₂, with two interfaces", "formula": "Al36Mo12H8O106Si24Te24", "method": "A stack is periodic, with one perfect trigonal prismatic sheet of 12 formula units between the two faces of a film of the insulator. The film was melted and quenched alone by the learned potential PET-MAD, with every mass set to 25 u, and four hydrogens on each face, which extra anions balance (two H₂O in an oxide). Restraints kept it within 21 Å, the anions apart, and each hydrogen on an anion near its face. That potential, with D3's dispersion, laid the sheet on the film and set the stack's height. Then r²SCAN+rVV10 relaxed its atoms for up to about eight steps at Γ, and r²SCAN at one other k-point lined up the sheet and the film's middle by the potentials at their atoms. The insulator's edges are medians over 6 cells of the glass alone, which PET-MAD quenched and r²SCAN relaxed. They are from PBE0 with 1/ε∞ of exact exchange, in one snapshot of PET-MAD's zero-point and 300 K vibrations. The sheet is cut from the 2H crystal, as r²SCAN+rVV10 relaxes that. Its edges are the free sheet's in HSE06, each moved as spin–orbit coupling moves r²SCAN's. The code is our DFT code, but for the crystal, the spin–orbit shifts and the glass's ε∞, which are VASP's.", "check_against_measurements": {"summary": "This method failed its check, against 20 barriers for holes by photoemission on MoS₂ and WS₂ of one or more layers. A change of insulator was 1.31 eV off (root mean square), where 0.5 was allowed and predicting no change gives 1.28. The values were 1.0 eV off, and the worst, one each of TiO₂ and ZnO, 2.5 eV. Three changes of channel on silica were 0.95 eV off, against 0.57. Six conduction edges by internal photoemission were from 0.4 eV too low to 1.4 eV too high. These figures are from before hydrogen was tethered to the anions in the melt. The channel's gap, which the barrier for electrons subtracts, is unchecked, as are the density, the permittivity and the bonds.", "properties": {}}, "caveats": ["The barriers rest on the dipoles of the film's faces, which the potential and the assumed amount of hydrogen set, and the standard errors leave that out. The potential feels no long-range field, and nothing keeps a film unpolarised. So a stack's barriers are for the film's middle, between faces whose own can differ by 2 eV. An insulator that is grown on a sheet may meet it quite differently, and its screening of the sheet's gap isn't included.", "A stack has a gap if r²SCAN gives it over 0.3 eV at its one k-point. The others are averaged in, and the mean is unsound if they are the majority.", "By our own rule, a cell is partly crystallised if its cations' strongest Bragg peak is over half a perfect crystal's. Glassy ones have 0.15 to 0.4 of it, and some lie between.", "The hybrid's gaps of these glasses can miss those of real films by about 2 eV either way. Silica's is 9.9 eV against a measured 8.9 (Afanas'ev and Stesmans, 2000).", "The quick quench leaves defects in some films, such as molecules of water, or silicon with under four anions."], "this_stack": {"electron_barrier_ev": 2.334, "hole_barrier_ev": 4.431, "r2scan_gap_at_one_k_point_ev": 1.514}, "mean_of_all_stacks": {"electron_barrier_ev": 1.752, "hole_barrier_ev": 5.015, "percent_with_a_gap": 100.0}, "partly_crystallised": false, "strongest_bragg_peak_of_the_cations": 0.2, "closest_pair_across_without_hydrogen": {"atoms": "Te–O", "angstrom": 2.98}, "hydrogens_on_no_anion": 0, "oxygens_with_two_or_more_hydrogens": 0, "silicons_with_under_four_anions": 0, "quench_ps": 14.4, "structure_from_learned_potential": {"lattice_angstrom": [[12.271, 0.0, 0.0], [-6.135, 10.627, 0.0], [0.0, 0.0, 27.766]], "sites_fractional": [["Mo", 0.1586, 0.6549, 0.0645], ["Te", 0.8225, 0.3196, 0.001], ["Te", 0.8275, 0.3237, 0.1307], ["Mo", 0.3234, 0.9877, 0.0663], ["Te", 0.9903, 0.6538, 0.0], ["Te", 0.9919, 0.6549, 0.1291], ["Mo", 0.1553, 0.1521, 0.0632], ["Te", 0.8244, 0.8211, 0.0], ["Te", 0.8245, 0.8206, 0.1293], ["Mo", 0.3243, 0.4885, 0.0638], ["Te", 0.9893, 0.1541, 0.9992], ["Te", 0.9918, 0.1546, 0.1289], ["Mo", 0.4914, 0.8212, 0.0653], ["Te", 0.1572, 0.4876, 0.9995], ["Te", 0.1593, 0.4888, 0.1293], ["Mo", 0.4918, 0.323, 0.066], ["Te", 0.1589, 0.9863, 0.9997], ["Te", 0.1563, 0.9887, 0.1297], ["Mo", 0.6569, 0.6541, 0.0647], ["Te", 0.3258, 0.3207, 0.9993], ["Te", 0.3197, 0.3183, 0.1268], ["Mo", 0.825, 0.9879, 0.065], ["Te", 0.4918, 0.6558, 0.9997], ["Te", 0.49, 0.6537, 0.1292], ["Mo", 0.6603, 0.1547, 0.0675], ["Te", 0.3259, 0.8235, 0.0003], ["Te", 0.3241, 0.8203, 0.13], ["Mo", 0.8234, 0.4878, 0.0653], ["Te", 0.494, 0.1557, 0.0047], ["Te", 0.4908, 0.1552, 0.1312], ["Mo", 0.9917, 0.8217, 0.0647], ["Te", 0.6568, 0.4873, 0.0002], ["Te", 0.6576, 0.4892, 0.1303], ["Mo", 0.9918, 0.3216, 0.0648], ["Te", 0.6585, 0.9887, 0.0015], ["Te", 0.6582, 0.9854, 0.1308], ["O", 0.6253, 0.8123, 0.4967], ["Si", 0.6406, 0.553, 0.5831], ["O", 0.9543, 0.7433, 0.4195], ["Si", 0.9868, 0.927, 0.5449], ["O", 0.5081, 0.117, 0.5652], ["O", 0.8133, 0.8584, 0.4334], ["Si", 0.7, 0.6404, 0.6829], ["O", 0.8198, 0.0387, 0.4854], ["O", 0.4221, 0.4587, 0.2168], ["O", 0.1754, 0.762, 0.4518], ["O", 0.5088, 0.6947, 0.2733], ["O", 0.6584, 0.4982, 0.7062], ["O", 0.2329, 0.9615, 0.4114], ["O", 0.027, 0.7324, 0.855], ["Al", 0.4792, 0.1442, 0.7625], ["O", 0.9548, 0.5705, 0.5175], ["O", 0.8943, 0.2964, 0.4334], ["O", 0.7919, 0.0888, 0.385], ["Al", 0.8819, 0.152, 0.4436], ["Si", 0.0748, 0.1614, 0.8433], ["O", 0.364, 0.8654, 0.8455], ["O", 0.0771, 0.7918, 0.6898], ["Al", 0.1804, 0.7897, 0.643], ["Al", 0.4847, 0.5461, 0.2698], ["Al", 0.6647, 0.5322, 0.3568], ["O", 0.3336, 0.1961, 0.3467], ["O", 0.5701, 0.966, 0.6603], ["Al", 0.4461, 0.9013, 0.6997], ["Si", 0.8675, 0.7944, 0.3973], ["O", 0.1838, 0.2375, 0.5289], ["O", 0.0448, 0.1991, 0.4501], ["O", 0.7451, 0.701, 0.8342], ["Si", 0.022, 0.4251, 0.4191], ["Al", 0.7887, 0.4501, 0.5138], ["Al", 0.6174, 0.3317, 0.4133], ["Al", 0.1095, 0.6248, 0.4936], ["O", 0.5155, 0.5294, 0.8732], ["O", 0.0326, 0.648, 0.6158], ["Si", 0.5174, 0.1724, 0.8824], ["Al", 0.4137, 0.3724, 0.3487], ["O", 0.7494, 0.3136, 0.5512], ["O", 0.8921, 0.5427, 0.6913], ["O", 0.448, 0.2419, 0.6732], ["O", 0.8477, 0.3205, 0.3338], ["O", 0.1974, 0.8156, 0.7721], ["O", 0.705, 0.3984, 0.4631], ["O", 0.3329, 0.4112, 0.2973], ["Al", 0.6936, 0.4576, 0.7638], ["O", 0.3114, 0.5042, 0.6987], ["O", 0.0852, 0.0373, 0.2846], ["O", 0.5367, 0.4104, 0.5972], ["Si", 0.47, 0.7494, 0.3197], ["O", 0.7415, 0.4424, 0.3635], ["O", 0.0337, 0.0295, 0.5879], ["Al", 0.3183, 0.1319, 0.4071], ["Al", 0.4019, 0.2797, 0.621], ["O", 0.699, 0.2965, 0.6538], ["O", 0.7639, 0.5544, 0.5534], ["Si", 0.212, 0.1344, 0.7506], ["O", 0.9754, 0.8182, 0.7747], ["Al", 0.1968, 0.8462, 0.8304], ["O", 0.3587, 0.2506, 0.8412], ["Al", 0.1748, 0.17, 0.5851], ["Al", 0.8868, 0.7082, 0.8183], ["O", 0.6412, 0.1198, 0.4899], ["O", 0.3027, 0.3913, 0.3824], ["Al", 0.2655, 0.6174, 0.6839], ["O", 0.6073, 0.8517, 0.3452], ["O", 0.1481, 0.7647, 0.3438], ["Al", 0.9381, 0.6567, 0.5669], ["O", 0.5844, 0.1012, 0.9086], ["O", 0.5895, 0.3231, 0.8833], ["O", 0.1585, 0.3182, 0.2298], ["O", 0.5187, 0.6382, 0.7872], ["O", 0.2731, 0.7028, 0.6316], ["O", 0.692, 0.8951, 0.5991], ["O", 0.1645, 0.489, 0.295], ["O", 0.315, 0.0839, 0.7556], ["O", 0.946, 0.4053, 0.6247], ["O", 0.1238, 0.3115, 0.8437], ["O", 0.6896, 0.0847, 0.3132], ["Al", 0.5147, 0.977, 0.8124], ["O", 0.1086, 0.3909, 0.3842], ["Si", 0.7277, 0.9854, 0.3362], ["O", 0.924, 0.0857, 0.8412], ["Al", 0.2042, 0.9145, 0.7261], ["O", 0.8821, 0.0034, 0.739], ["O", 0.8207, 0.0922, 0.6611], ["O", 0.4558, 0.7962, 0.5665], ["O", 0.579, 0.6309, 0.5637], ["O", 0.1042, 0.5017, 0.4636], ["O", 0.0629, 0.1583, 0.3554], ["O", 0.4265, 0.9373, 0.4352], ["O", 0.0634, 0.0047, 0.4953], ["O", 0.8486, 0.1791, 0.7537], ["Al", 0.9487, 0.9072, 0.7319], ["Si", 0.8785, 0.4642, 0.3464], ["O", 0.0508, 0.2374, 0.6949], ["O", 0.5916, 0.4696, 0.8043], ["Al", 0.9413, 0.6819, 0.7246], ["O", 0.2268, 0.1852, 0.4364], ["O", 0.8362, 0.748, 0.7058], ["O", 0.3044, 0.1388, 0.5856], ["O", 0.5376, 0.4097, 0.3913], ["Si", 0.9898, 0.529, 0.6568], ["O", 0.4867, 0.0019, 0.7517], ["O", 0.7541, 0.6888, 0.3662], ["O", 0.6079, 0.2943, 0.7488], ["O", 0.9801, 0.5143, 0.3897], ["O", 0.5576, 0.492, 0.3093], ["O", 0.1078, 0.5578, 0.6911], ["O", 0.6587, 0.989, 0.8189], ["Al", 0.4632, 0.6337, 0.7285], ["Si", 0.6935, 0.0056, 0.6288], ["Al", 0.1034, 0.7923, 0.399], ["O", 0.3014, 0.984, 0.5032], ["O", 0.3781, 0.12, 0.9073], ["Si", 0.7706, 0.8902, 0.4855], ["O", 0.8485, 0.9881, 0.3114], ["O", 0.9735, 0.9078, 0.3616], ["O", 0.8463, 0.5787, 0.7789], ["O", 0.4685, 0.1847, 0.4317], ["Al", 0.267, 0.1083, 0.2919], ["Si", 0.2689, 0.1205, 0.8712], ["Al", 0.7946, 0.2918, 0.6127], ["O", 0.1149, 0.0094, 0.7169], ["Si", 0.129, 0.1521, 0.4826], ["Si", 0.9881, 0.0249, 0.3312], ["Al", 0.3464, 0.0307, 0.5624], ["Al", 0.6041, 0.3324, 0.6839], ["Si", 0.3174, 0.7625, 0.5767], ["O", 0.2754, 0.273, 0.731], ["O", 0.0144, 0.8157, 0.5585], ["O", 0.147, 0.1326, 0.8888], ["O", 0.5075, 0.1213, 0.826], ["O", 0.211, 0.9834, 0.8489], ["Si", 0.9074, 0.1393, 0.7095], ["O", 0.2185, 0.6775, 0.5376], ["O", 0.2561, 0.2898, 0.6303], ["O", 0.3074, 0.9033, 0.6831], ["Al", 0.2832, 0.8584, 0.3128], ["O", 0.5885, 0.6677, 0.6915], ["O", 0.3983, 0.8233, 0.303], ["Al", 0.544, 0.0931, 0.4414], ["O", 0.3817, 0.6341, 0.3545], ["Al", 0.1529, 0.2694, 0.3994], ["Al", 0.8125, 0.0612, 0.7968], ["Al", 0.2161, 0.3309, 0.6877], ["O", 0.2808, 0.8771, 0.5896], ["O", 0.7194, 0.1261, 0.5887], ["O", 0.6467, 0.1934, 0.3924], ["O", 0.7331, 0.6317, 0.6282], ["Si", 0.6432, 0.1592, 0.5446], ["Si", 0.5957, 0.603, 0.825], ["Si", 0.2982, 0.3431, 0.2424], ["Si", 0.293, 0.9099, 0.4557], ["Al", 0.2515, 0.4839, 0.3456], ["O", 0.297, 0.9895, 0.2882], ["Al", 0.5007, 0.3836, 0.8568], ["O", 0.8415, 0.859, 0.5287], ["O", 0.1246, 0.1167, 0.7968], ["O", 0.3004, 0.2137, 0.2453], ["O", 0.4012, 0.7386, 0.7163], ["Si", 0.7488, 0.1883, 0.357], ["O", 0.9302, 0.5626, 0.3025], ["Al", 0.5878, 0.778, 0.5577], ["H", 0.0118, 0.6361, 0.3105], ["H", 0.2004, 0.5678, 0.2782], ["H", 0.1408, 0.3751, 0.2497], ["H", 0.0806, 0.0867, 0.2581], ["H", 0.2131, 0.3646, 0.8479], ["H", 0.6573, 0.1063, 0.893], ["H", 0.3821, 0.8605, 0.8791], ["H", 0.017, 0.713, 0.889]]}, "structure_after_r2scan": {"lattice_angstrom": [[12.271, 0.0, 0.0], [-6.135, 10.627, 0.0], [0.0, 0.0, 27.766]], "sites_fractional": [["Mo", 0.1596, 0.6549, 0.0651], ["Te", 0.8237, 0.3203, 0.0019], ["Te", 0.8278, 0.3237, 0.132], ["Mo", 0.3224, 0.9874, 0.0669], ["Te", 0.9901, 0.654, 0.0014], ["Te", 0.9924, 0.655, 0.1299], ["Mo", 0.1556, 0.1508, 0.0642], ["Te", 0.8247, 0.8215, 0.0009], ["Te", 0.8253, 0.8212, 0.131], ["Mo", 0.3231, 0.4885, 0.065], ["Te", 0.9892, 0.1544, 0.0007], ["Te", 0.9915, 0.1542, 0.1298], ["Mo", 0.4924, 0.8242, 0.0659], ["Te", 0.1578, 0.4882, 1.0], ["Te", 0.1597, 0.4904, 0.1306], ["Mo", 0.4933, 0.3258, 0.0673], ["Te", 0.158, 0.9856, 0.0003], ["Te", 0.1563, 0.9883, 0.1311], ["Mo", 0.6593, 0.6548, 0.0661], ["Te", 0.326, 0.3212, 0.0006], ["Te", 0.3187, 0.3179, 0.1278], ["Mo", 0.8236, 0.9867, 0.0662], ["Te", 0.4927, 0.6566, 0.0012], ["Te", 0.4907, 0.6558, 0.1296], ["Mo", 0.662, 0.1545, 0.0683], ["Te", 0.3261, 0.8244, 0.0008], ["Te", 0.3243, 0.821, 0.1308], ["Mo", 0.8224, 0.4869, 0.0663], ["Te", 0.4954, 0.158, 0.0063], ["Te", 0.4916, 0.1557, 0.1319], ["Mo", 0.9919, 0.8226, 0.0657], ["Te", 0.6576, 0.4886, 0.0011], ["Te", 0.659, 0.4902, 0.1322], ["Mo", 0.993, 0.3239, 0.066], ["Te", 0.66, 0.9896, 0.002], ["Te", 0.6586, 0.986, 0.1323], ["O", 0.6275, 0.8176, 0.4961], ["Si", 0.6419, 0.5537, 0.5813], ["O", 0.9542, 0.7464, 0.4211], ["Si", 0.9883, 0.9269, 0.5437], ["O", 0.5084, 0.1179, 0.5638], ["O", 0.8161, 0.8664, 0.4323], ["Si", 0.6991, 0.6354, 0.6826], ["O", 0.8242, 0.0433, 0.487], ["O", 0.4224, 0.4667, 0.218], ["O", 0.1752, 0.7634, 0.4509], ["O", 0.5114, 0.702, 0.2762], ["O", 0.6586, 0.4945, 0.7067], ["O", 0.2328, 0.9638, 0.4111], ["O", 0.0279, 0.7302, 0.8544], ["Al", 0.4784, 0.1403, 0.764], ["O", 0.9564, 0.5695, 0.5166], ["O", 0.8953, 0.2996, 0.4341], ["O", 0.7943, 0.0928, 0.3858], ["Al", 0.8827, 0.1554, 0.4446], ["Si", 0.0722, 0.1565, 0.8422], ["O", 0.3615, 0.8612, 0.8457], ["O", 0.0767, 0.7897, 0.6893], ["Al", 0.1806, 0.7878, 0.643], ["Al", 0.4855, 0.553, 0.2706], ["Al", 0.6638, 0.5341, 0.3569], ["O", 0.3339, 0.2004, 0.3469], ["O", 0.57, 0.9661, 0.6602], ["Al", 0.447, 0.9, 0.7003], ["Si", 0.8683, 0.7971, 0.3976], ["O", 0.1821, 0.2379, 0.5288], ["O", 0.0454, 0.2013, 0.4499], ["O", 0.7448, 0.6955, 0.8336], ["Si", 0.023, 0.4271, 0.4187], ["Al", 0.7901, 0.4503, 0.513], ["Al", 0.6163, 0.3336, 0.4131], ["Al", 0.1117, 0.6266, 0.4925], ["O", 0.5126, 0.525, 0.8722], ["O", 0.033, 0.6473, 0.6148], ["Si", 0.5103, 0.1649, 0.8837], ["Al", 0.4131, 0.3768, 0.3488], ["O", 0.7504, 0.314, 0.5506], ["O", 0.8928, 0.5413, 0.6904], ["O", 0.4492, 0.2456, 0.6709], ["O", 0.8474, 0.3232, 0.3338], ["O", 0.1958, 0.8109, 0.7717], ["O", 0.7047, 0.3978, 0.4629], ["O", 0.3326, 0.4192, 0.2982], ["Al", 0.6943, 0.4532, 0.7644], ["O", 0.3114, 0.5023, 0.6978], ["O", 0.0852, 0.0374, 0.2843], ["O", 0.5343, 0.4106, 0.5924], ["Si", 0.4717, 0.7539, 0.3231], ["O", 0.7401, 0.4436, 0.3638], ["O", 0.034, 0.0282, 0.587], ["Al", 0.3186, 0.1344, 0.4066], ["Al", 0.4031, 0.282, 0.6187], ["O", 0.6986, 0.2956, 0.6528], ["O", 0.7661, 0.5557, 0.552], ["Si", 0.2118, 0.132, 0.7495], ["O", 0.9733, 0.8143, 0.7737], ["Al", 0.1965, 0.8414, 0.8303], ["O", 0.3566, 0.2462, 0.8408], ["Al", 0.1745, 0.1697, 0.5846], ["Al", 0.8879, 0.7054, 0.8182], ["O", 0.6431, 0.1209, 0.4889], ["O", 0.3018, 0.3936, 0.383], ["Al", 0.2672, 0.6166, 0.683], ["O", 0.6091, 0.8553, 0.3491], ["O", 0.1464, 0.7669, 0.3437], ["Al", 0.9404, 0.6568, 0.5657], ["O", 0.5724, 0.0875, 0.9084], ["O", 0.5834, 0.3155, 0.885], ["O", 0.1573, 0.3225, 0.2314], ["O", 0.521, 0.6334, 0.7856], ["O", 0.2738, 0.7008, 0.6303], ["O", 0.6936, 0.8967, 0.5989], ["O", 0.1631, 0.4977, 0.2971], ["O", 0.3157, 0.0823, 0.754], ["O", 0.9467, 0.4042, 0.6239], ["O", 0.1183, 0.3061, 0.8431], ["O", 0.6923, 0.086, 0.3136], ["Al", 0.5137, 0.9738, 0.814], ["O", 0.1061, 0.3904, 0.3831], ["Si", 0.7294, 0.9872, 0.3378], ["O", 0.9215, 0.0796, 0.8396], ["Al", 0.2041, 0.9113, 0.7263], ["O", 0.8819, 0.0001, 0.7363], ["O", 0.8208, 0.0955, 0.6603], ["O", 0.4581, 0.7999, 0.5656], ["O", 0.5849, 0.6364, 0.5624], ["O", 0.1083, 0.5043, 0.4626], ["O", 0.0644, 0.1571, 0.3558], ["O", 0.4265, 0.9391, 0.4344], ["O", 0.0645, 0.0058, 0.4942], ["O", 0.8507, 0.1772, 0.7533], ["Al", 0.9485, 0.9036, 0.7305], ["Si", 0.8777, 0.4664, 0.3468], ["O", 0.0512, 0.2354, 0.6935], ["O", 0.5921, 0.4635, 0.805], ["Al", 0.9412, 0.6791, 0.7245], ["O", 0.228, 0.1875, 0.4365], ["O", 0.835, 0.744, 0.7048], ["O", 0.3046, 0.1396, 0.5842], ["O", 0.5369, 0.4122, 0.3915], ["Si", 0.9906, 0.5284, 0.656], ["O", 0.4849, 0.9981, 0.7527], ["O", 0.7544, 0.6903, 0.3672], ["O", 0.6074, 0.2897, 0.7483], ["O", 0.9795, 0.5162, 0.3901], ["O", 0.5569, 0.4959, 0.3098], ["O", 0.1097, 0.5589, 0.6898], ["O", 0.6564, 0.9818, 0.8163], ["Al", 0.4633, 0.6301, 0.7277], ["Si", 0.6935, 0.0068, 0.6286], ["Al", 0.1019, 0.795, 0.3988], ["O", 0.3007, 0.9834, 0.5029], ["O", 0.3694, 0.1103, 0.9069], ["Si", 0.773, 0.8943, 0.4852], ["O", 0.8486, 0.9883, 0.3123], ["O", 0.975, 0.9077, 0.3613], ["O", 0.847, 0.5757, 0.7785], ["O", 0.4684, 0.1861, 0.4313], ["Al", 0.2683, 0.1134, 0.2918], ["Si", 0.2651, 0.1146, 0.8699], ["Al", 0.7952, 0.2912, 0.6121], ["O", 0.115, 0.006, 0.716], ["Si", 0.1294, 0.1537, 0.4821], ["Si", 0.9892, 0.0249, 0.3308], ["Al", 0.3466, 0.031, 0.5619], ["Al", 0.6039, 0.3294, 0.6841], ["Si", 0.3193, 0.7646, 0.5762], ["O", 0.2755, 0.2709, 0.7298], ["O", 0.0165, 0.8155, 0.5565], ["O", 0.1428, 0.1258, 0.887], ["O", 0.5042, 0.1172, 0.8267], ["O", 0.2098, 0.9813, 0.8444], ["Si", 0.9082, 0.1374, 0.7088], ["O", 0.2208, 0.6816, 0.5366], ["O", 0.2567, 0.2901, 0.6292], ["O", 0.3075, 0.8997, 0.6832], ["Al", 0.2839, 0.8625, 0.3144], ["O", 0.5864, 0.662, 0.6897], ["O", 0.402, 0.8309, 0.3079], ["Al", 0.5442, 0.0946, 0.4407], ["O", 0.3825, 0.6364, 0.3566], ["Al", 0.1528, 0.2712, 0.399], ["Al", 0.8105, 0.0571, 0.7958], ["Al", 0.2164, 0.3292, 0.6869], ["O", 0.2822, 0.8784, 0.5898], ["O", 0.7181, 0.1254, 0.5879], ["O", 0.6466, 0.1948, 0.3918], ["O", 0.7312, 0.6247, 0.6278], ["Si", 0.6438, 0.1599, 0.5436], ["Si", 0.5954, 0.5978, 0.8248], ["Si", 0.2985, 0.3499, 0.2426], ["Si", 0.2928, 0.911, 0.455], ["Al", 0.2523, 0.4871, 0.3456], ["O", 0.2981, 0.9942, 0.2904], ["Al", 0.4982, 0.3787, 0.8576], ["O", 0.8427, 0.859, 0.5276], ["O", 0.1224, 0.1155, 0.7946], ["O", 0.3031, 0.222, 0.247], ["O", 0.4027, 0.7367, 0.7153], ["Si", 0.7499, 0.1906, 0.3569], ["O", 0.927, 0.5657, 0.3033], ["Al", 0.5902, 0.7817, 0.557], ["H", 0.0108, 0.6373, 0.3099], ["H", 0.2032, 0.5719, 0.2774], ["H", 0.1387, 0.3794, 0.2505], ["H", 0.0751, 0.0762, 0.2554], ["H", 0.2067, 0.3612, 0.8488], ["H", 0.6612, 0.118, 0.9049], ["H", 0.3767, 0.8491, 0.879], ["H", 0.0172, 0.7075, 0.8882]]}, "definitions": "The barrier for holes is the channel's valence edge less the insulator's, and that for electrons is the insulator's conduction edge less the channel's. By our own rule, the glass's valence edge passes over one filled level for every 20 anions, which in oxides usually puts it 0.2 to 0.7 eV under the highest, and with nitrogen can put it further. Its conduction edge passes over up to as many empty levels that are spread over fewer than ten atoms.", "run_times": ["r²SCAN and HSE06 on the channel in our DFT code, 2 runs (3 to 12 atoms): 17 to 235 s each on 16 vCPUs (AMD EPYC, Intel Xeon).", "melt, quench and vibrations of the glass with PET-MAD, 6 runs (116 atoms): 2,317 to 2,415 s each on 4 vCPUs (AMD EPYC).", "r²SCAN relaxation of the glass in our DFT code, 6 runs (116 atoms): 118 to 211 s each on 16 vCPUs (AMD EPYC, Intel Xeon).", "levels of the glass in our DFT code, once with HSE06 and twice with dielectric-dependent PBE0, 6 runs (116 atoms): 167 to 314 s each on 16 vCPUs (AMD EPYC, Intel Xeon).", "melt and quench of the film with PET-MAD, 16 runs (174 atoms): 2,805 to 3,688 s each on 4 vCPUs (AMD EPYC).", "relaxation of the sheet on the film with PET-MAD and D3, 16 runs (210 atoms): 420 to 1,103 s each on 4 vCPUs (AMD EPYC, Intel Xeon).", "r²SCAN+rVV10 relaxation of the stack in our DFT code, 16 runs (210 atoms): 87 to 347 s each on 16 vCPUs (AMD EPYC, Intel Xeon)."]}